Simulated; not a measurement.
{"formula": "LaMg4Ru", "space_group": "Pmma", "property": "relaxed structure and formation energy", "method": {"name": "r²SCAN", "program": "dft", "known_error": "On alloys and other crystals with few anions or none in our tests, it missed measured formation enthalpies by 0.05 eV per atom and volumes by 1.5% on average. Its competing phases and elements may have used one too. Put on one zero, their energies agreed within 0.13 meV per atom in nine of ten, but about one magnetic run in fifty ended in another state."}, "notes": ["A learned potential took the relaxation's first steps, and DFT finished it. No distortion of lower symmetry was looked for, except any that an order of spins or orbitals brings, so the crystal may be unstable against one.", "The hull is built from a list of measured and predicted phases of these elements, in the same method. Most of those were relaxed by a learned potential and then loosely by DFT, which in a few left the potential's cell as it was.", "In our tests the cohesive energies of 22 transition metals missed by 0.4 eV per atom on average, and a compound carries its elements' errors in proportion.", "The states at the Fermi level are averaged over about 0.1 eV.", "A label such as Mg1 counts that element's sites, in the structure's order.", "The formation energy is relative to double hcp La, hcp Mg and hcp Ru.", "Our list of phases has no other structure of this formula, so none was compared."], "values": {"formation_energy_eV_per_atom": -0.157, "energy_above_hull_meV_per_atom": 2, "cohesive_energy_eV_per_atom": 3.0, "band_gap_eV": 0.0, "states_at_fermi_level_per_eV_per_atom": 0.6, "unenhanced_sommerfeld_coefficient_mJ_per_K2_per_mol_of_atoms": 1.42, "density_g_per_cm3": 3.98, "volume_Å3_per_atom": 23.43, "magnetic_order": "none", "dimensions_of_bonding": 3, "is_polar": false, "nearest_neighbours_Å": {"La–Ru": 2.38, "Mg–Ru": 2.75, "Mg–Mg": 2.9}, "neighbours": {"La": "1 Ru at 2.38 Å and 10 Mg (4 at 3.42, 4 at 3.61 and 2 at 3.70 Å)", "Mg1": "2 Ru at 2.75 Å (180° apart) and 8 Mg (4 at 3.11 and 4 at 3.16 Å)", "Mg2": "8 Mg (2 at 2.90, 4 at 3.11 and 2 at 3.23 Å), 2 Ru at 3.03 Å and 2 La at 3.70 Å [distorted cuboctahedron]", "Mg3": "2 Ru at 2.81 Å, 6 Mg at 2.90 to 3.24 Å and 4 La (2 at 3.42 and 2 at 3.61 Å)", "Ru": "1 La at 2.38 Å and 8 Mg (2 at 2.75, 4 at 2.81 and 2 at 3.03 Å)"}, "lowest_mixture_of_other_formulas": [{"formula": "La6Mg23Ru", "space_group": "Fm-3m", "share_of_atoms": 0.54, "formation_energy_eV_per_atom": -0.145, "structure_is_from": "Alexandria"}, {"formula": "LaMg2Ru", "space_group": "Pnma", "share_of_atoms": 0.234, "formation_energy_eV_per_atom": -0.213, "structure_is_by_analogy": true}, {"formula": "Mg3Ru2", "space_group": "P4_132", "share_of_atoms": 0.225, "formation_energy_eV_per_atom": -0.138, "structure_is_from": "the Materials Project"}], "energy_above_that_mixture_meV_per_atom": 2}, "structure": {"cell": {"a": 8.477, "b": 4.526, "c": 7.33}, "sites": [["La", "2e", 0.25, 0, 0.4353], ["Mg", "2a", 0, 0, 0], ["Mg", "2f", 0.25, 0.5, 0.0355], ["Mg", "4j", 0.0588, 0.5, 0.7072], ["Ru", "2e", 0.25, 0, 0.7601]], "relaxed_in": "r²SCAN", "before_relaxation": {"source": "a calculated one from the Alexandria database", "space_group": "Pmma", "cell": {"a": 8.501, "b": 4.505, "c": 7.358}, "sites": [["La", "2e", 0.25, 0, 0.4263], ["Mg", "2a", 0, 0, 0], ["Mg", "2f", 0.25, 0.5, 0.0355], ["Mg", "4j", 0.0601, 0.5, 0.7036], ["Ru", "2e", 0.25, 0, 0.7646]]}}, "notes_on_the_results": {"notes": ["The relaxed crystal is itself among the listed phases, one from Alexandria.", "No lower state came from starting with parallel or opposed spins."]}, "run_times": {"relaxation_and_ground_state": ["The learned potential PET-MAD, first guess at the structure, which DFT may not use (12 atoms): 14 s on 4 vCPUs (AMD EPYC).", "r²SCAN single point, 7 runs (12 atoms): from 11 s (128 k-points, light settings) to 50 s (120 k-points, spin-polarised, light settings) on 4 vCPUs (AMD EPYC), summing to 2.7 min.", "r²SCAN single point, 5 runs: from 9 s (12 atoms, 320 k-points) to 20 s (24 atoms, 64 k-points, spin-polarised, light settings) on 16 vCPUs (AMD EPYC), summing to 71 s.", "r²SCAN relaxation, 2 runs (12 atoms): 18 s (320 k-points, 5 steps) and 20 s (144 k-points, 6 steps) on 16 vCPUs (AMD EPYC).", "r²SCAN single point with band energies (12 atoms, 168 k-points, bands at 170 k-points): 15 s on 16 vCPUs (AMD EPYC).", "Together these used 45 vCPU-minutes."]}}